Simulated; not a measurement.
{"formula": "AgSbSe2", "space_group": "C2/c", "property": "electric field gradients and quadrupole couplings", "method": {"name": "r²SCAN", "program": "dft", "known_error": "In our tests on 74 crystals, 83 quadrupole couplings of various elements lay typically 10% from the measured ones, and within 25% four times in five, though small ones can be far off."}, "notes": ["The gradients are for atoms at rest. Vzz is the tensor's principal value of largest size. A coupling is the size of eQVzz/h, for the isotope's tabulated quadrupole moment Q (Stone, IAEA, INDC(NDS)-0833, 2021).", "Spin–orbit coupling is left out, which can move the gradients at and beside Sb. In our tests it moved some heavy elements' by next to nothing, and Bi's in Bi₂Se₃ by over half.", "The remaining notes are on the crystal's structure and ground state.", "r²SCAN puts Cu's and Ag's filled d levels too high, so such a compound's gap is typically 0.6 to 1.1 eV too narrow, and can close."], "caution": "Some of these results are doubtful; see the notes after them.", "structure": {"cell": {"a": 8.189, "b": 8.322, "c": 7.067, "beta": 124.55}, "sites": [["Ag", "4e", 0, 0.1171, 0.25], ["Sb", "4e", 0, 0.6097, 0.25], ["Se", "8f", 0.236, 0.3978, 0.2499]], "relaxed_in": "r²SCAN", "starting_structure": "a calculated one from the Alexandria database"}, "values": {"sites": {"Ag": {"Vzz_1e21_V_per_m2": -1.86, "asymmetry": 0.99}, "Sb": {"Vzz_1e21_V_per_m2": -15.4, "asymmetry": 0.67, "Vzz_axis": "along b", "isotope": "121Sb", "quadrupole_coupling_size_MHz": 202, "highest_NQR_line_MHz": 56.4}, "Se": {"Vzz_1e21_V_per_m2": 18.9, "asymmetry": 0.79}}}, "ground_state": {"method": "r²SCAN", "program": "dft", "energy_above_hull_meV_per_atom": 30, "magnetic_order": "none"}, "notes_on_the_results": {"notes": ["By Löwdin's projections, Sb's p orbital along the axis of Vzz holds 0.94 electrons, and the two across it 0.81 each on average. These counts move charge from anions to cations, so they compare only between sites with like neighbours, and to about 0.03 electron. In our tests an imbalance of under 0.2 electron followed the gradient poorly.", "Where the asymmetry is near 1, Vzz's sign and axis say little.", "The remaining notes are on the crystal's structure and ground state.", "The crystal lies 30 meV per atom above another structure of this formula, one built by analogy in space group C2/c too but with its atoms arranged differently."]}, "run_times": {"this_property": ["r²SCAN single point with electric field gradients (8 atoms, 200 k-points): 31 s on 4 vCPUs (Intel Xeon).", "r²SCAN single point (8 atoms, 200 k-points): 19 s on 4 vCPUs (AMD EPYC).", "Together these used 3.3 vCPU-minutes."]}}